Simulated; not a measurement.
{"formula": "La4AuAl", "space_group": "P2_1/m", "property": "Bader charges", "method": {"name": "r²SCAN, with Bader's analysis of the density", "program": "our DFT code", "known_error": "In our tests on over 100 crystals, our DFT code's and VASP's mean charges of an element differed by 0.01 e in the median, and by about 0.3 e at most, in perchlorates, where our DFT code's match a calculation with all the electrons."}, "notes": ["Sites are numbered by element in the order of the structure's list, and are given only where an element's atoms differ by 0.05 e or more.", "A Bader charge is not an oxidation state: in a salt it's usually smaller, and in an alloy it also counts how the atoms share the space.", "Our own script averages the atoms' charges, and gives any maximum of the density on a bond between two like atoms of a non-metal or metalloid to those atoms.", "Electrons between the atoms, as in an electride, count as an atom's unless the density has a maximum there.", "The values leave out spin–orbit coupling."], "values": {"mean_charges_e": {"La": 0.88, "Au": -1.91, "Al": -1.62}, "charges_of_unlike_sites_e": {"La1": 1.16, "La2": 0.79, "La3": 0.79}, "mean_basin_volumes_Å3": {"La": 27.8, "Au": 36.9, "Al": 34.4}}, "structure": {"cell": {"a": 5.522, "b": 7.277, "c": 9.155, "beta": 97.58}, "sites": [["La", "2e", 0.1875, 0.25, 0.0589], ["La", "2e", 0.7852, 0.25, 0.6162], ["La", "4f", 0.3134, 0.5202, 0.7176], ["Au", "2e", 0.6698, 0.25, 0.9413], ["Al", "2e", 0.2331, 0.25, 0.4156]], "relaxed_in": "r²SCAN", "starting_structure": "a calculated one from the Alexandria database"}, "ground_state": {"method": "r²SCAN", "program": "our DFT code", "energy_above_hull_meV_per_atom": 42, "magnetic_order": "none"}, "run_times": {"this_property": ["Our DFT code, r²SCAN single point with Bader charges (12 atoms, 270 k-points): 23 s on 16 vCPUs (AMD EPYC)."]}}